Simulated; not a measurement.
{"formula": "KY(SeO3)2", "space_group": "Pnma", "property": "infrared spectrum", "method": {"name": "r²SCAN, from the harmonic vibrations at Γ and the Born charges", "program": "dft", "known_error": "In our tests of r²SCAN on 200 measured infrared and Raman lines of 41 crystals, half of the frequencies were within 1.6% and nine in ten within 7%, soft ones worst, but no intensity was compared with a measurement."}, "notes": ["By symmetry, the optical modes are 18Ag + 12B1g + 18B2g + 12B3g, seen in Raman spectra alone; 17B1u + 11B2u + 17B3u, seen in infrared spectra alone; and 12Au, seen in neither.", "Only a few kinds of bond are examined in naming a mode's motion, so it may also stretch others.", "The lines are at their harmonic, transverse frequencies. Stability away from Γ wasn't calculated. Intensities are areas, averaged over directions and for a mole of the formula as it's written. A relative one has the largest as 100, and is null where symmetry forbids the line. Brackets give the direction of the field that is absorbed. Only the main shares of the kinetic energy are given.", "The remaining notes are on the crystal's structure and ground state.", "The gap in r²SCAN is typically 20 to 30% too narrow, by our tests."], "structure": {"cell": {"a": 13.432, "b": 5.737, "c": 8.705}, "sites": [["K", "4c", 0.1245, 0.25, 0.0053], ["Y", "4c", 0.4027, 0.25, 0.1925], ["Se", "4c", 0.2057, 0.25, 0.4885], ["Se", "4c", 0.4313, 0.25, 0.7802], ["O", "4c", 0.3255, 0.25, 0.4247], ["O", "4c", 0.475, 0.25, 0.9623], ["O", "8d", 0.0057, 0.5206, 0.2029], ["O", "8d", 0.2085, 0.0186, 0.6101]], "relaxed_in": "r²SCAN", "starting_structure": "a measured one from the Crystallography Open Database"}, "values": {"infrared_active_lines": 45, "strongest_line_cm-1": 705, "its_intensity_km_per_mol": 1603, "total_intensity_km_per_mol": 5777, "highest_polar_longitudinal_frequency_cm-1": 878, "lines": [{"frequency_cm-1": 45, "symmetry": "B3g", "relative_intensity": null, "raman_active": true, "kinetic_energy": "Se 46%, Y 28%, O 22%", "motion": "shifts SeO₃ groups"}, {"frequency_cm-1": 46, "symmetry": "B2g", "relative_intensity": null, "raman_active": true, "kinetic_energy": "Se 44%, O 22%, Y 22%", "motion": "shifts SeO₃ groups"}, {"frequency_cm-1": 48, "symmetry": "Au", "relative_intensity": null, "raman_active": false, "kinetic_energy": "O 52%, Se 34%", "motion": "shifts SeO₃ groups"}, {"frequency_cm-1": 52, "symmetry": "Ag", "relative_intensity": null, "raman_active": true, "kinetic_energy": "Se 53%, O 35%", "motion": "shifts SeO₃ groups"}, {"frequency_cm-1": 54, "symmetry": "B3u (∥ a)", "relative_intensity": 0, "raman_active": false, "kinetic_energy": "Se 49%, O 22%, K 18%", "motion": "shifts SeO₃ groups"}, {"frequency_cm-1": 56, "symmetry": "B2u (∥ b)", "relative_intensity": 1, "raman_active": false, "kinetic_energy": "O 68%, Se 31%", "motion": "turns SeO₃ groups"}, {"frequency_cm-1": 57, "symmetry": "B1g", "relative_intensity": null, "raman_active": true, "kinetic_energy": "O 36%, Se 36%, Y 26%"}, {"frequency_cm-1": 58, "symmetry": "B1u (∥ c)", "relative_intensity": 0, "raman_active": false, "kinetic_energy": "Se 58%, O 34%", "motion": "shifts SeO₃ groups"}, {"frequency_cm-1": 64, "symmetry": "Au", "relative_intensity": null, "raman_active": false, "kinetic_energy": "Se 41%, O 35%, Y 19%"}, {"frequency_cm-1": 69, "symmetry": "B2g", "relative_intensity": null, "raman_active": true, "kinetic_energy": "Se 50%, O 36%", "motion": "shifts SeO₃ groups"}, {"frequency_cm-1": 76, "symmetry": "Ag", "relative_intensity": null, "raman_active": true, "kinetic_energy": "Se 41%, K 27%, O 21%", "motion": "shifts SeO₃ groups"}, {"frequency_cm-1": 80, "symmetry": "Au", "relative_intensity": null, "raman_active": false, "kinetic_energy": "O 61%, K 31%", "motion": "turns SeO₃ groups"}, {"frequency_cm-1": 81, "symmetry": "B3g", "relative_intensity": null, "raman_active": true, "kinetic_energy": "O 90%", "motion": "turns SeO₃ groups"}, {"frequency_cm-1": 82, "symmetry": "B3u (∥ a)", "relative_intensity": 0, "raman_active": false, "kinetic_energy": "Se 54%, O 36%", "motion": "shifts SeO₃ groups"}, {"frequency_cm-1": 88, "symmetry": "Ag", "relative_intensity": null, "raman_active": true, "kinetic_energy": "Se 59%, O 25%, Y 15%", "motion": "shifts SeO₃ groups"}, {"frequency_cm-1": 91, "symmetry": "B2u (∥ b)", "relative_intensity": 0, "raman_active": false, "kinetic_energy": "O 93%", "motion": "turns SeO₃ groups"}, {"frequency_cm-1": 97, "symmetry": "B1u (∥ c)", "relative_intensity": 0, "raman_active": false, "kinetic_energy": "Se 38%, K 28%, O 21%"}, {"frequency_cm-1": 99, "symmetry": "B2g", "relative_intensity": null, "raman_active": true, "kinetic_energy": "Se 34%, K 25%, O 24%"}, {"frequency_cm-1": 102, "symmetry": "B1g", "relative_intensity": null, "raman_active": true, "kinetic_energy": "O 62%, K 22%"}, {"frequency_cm-1": 107, "symmetry": "B2g", "relative_intensity": null, "raman_active": true, "kinetic_energy": "Se 47%, K 32%, O 19%"}, {"frequency_cm-1": 107, "symmetry": "B1g", "relative_intensity": null, "raman_active": true, "kinetic_energy": "O 50%, Se 22%, K 20%", "motion": "turns SeO₃ groups"}, {"frequency_cm-1": 110, "symmetry": "Ag", "relative_intensity": null, "raman_active": true, "kinetic_energy": "K 45%, Se 32%"}, {"frequency_cm-1": 110, "symmetry": "B3g", "relative_intensity": null, "raman_active": true, "kinetic_energy": "K 31%, O 31%, Se 27%"}, {"frequency_cm-1": 110, "symmetry": "B2u (∥ b)", "relative_intensity": 1, "raman_active": false, "kinetic_energy": "K 64%, O 28%"}, {"frequency_cm-1": 113, "symmetry": "B3u (∥ a)", "relative_intensity": 1, "raman_active": false, "kinetic_energy": "K 70%, Se 17%"}, {"frequency_cm-1": 116, "symmetry": "B1u (∥ c)", "relative_intensity": 1, "raman_active": false, "kinetic_energy": "K 41%, Se 36%, O 16%"}, {"frequency_cm-1": 123, "symmetry": "B1g", "relative_intensity": null, "raman_active": true, "kinetic_energy": "K 38%, Se 33%, O 29%"}, {"frequency_cm-1": 125, "symmetry": "B1u (∥ c)", "relative_intensity": 2, "raman_active": false, "kinetic_energy": "Se 45%, K 29%, O 23%"}, {"frequency_cm-1": 125, "symmetry": "Ag", "relative_intensity": null, "raman_active": true, "kinetic_energy": "K 47%, Se 33%, O 15%"}, {"frequency_cm-1": 126, "symmetry": "B3u (∥ a)", "relative_intensity": 0, "raman_active": false, "kinetic_energy": "Se 49%, O 27%, K 23%", "motion": "shifts SeO₃ groups"}, {"frequency_cm-1": 126, "symmetry": "B3g", "relative_intensity": null, "raman_active": true, "kinetic_energy": "O 47%, K 40%"}, {"frequency_cm-1": 129, "symmetry": "B2g", "relative_intensity": null, "raman_active": true, "kinetic_energy": "Se 40%, K 29%, O 23%"}, {"frequency_cm-1": 129, "symmetry": "Au", "relative_intensity": null, "raman_active": false, "kinetic_energy": "O 55%, K 32%"}, {"frequency_cm-1": 131, "symmetry": "Ag", "relative_intensity": null, "raman_active": true, "kinetic_energy": "K 50%, Y 20%, Se 17%"}, {"frequency_cm-1": 132, "symmetry": "B1u (∥ c)", "relative_intensity": 0, "raman_active": false, "kinetic_energy": "K 74%"}, {"frequency_cm-1": 140, "symmetry": "B2g", "relative_intensity": null, "raman_active": true, "kinetic_energy": "K 34%, Se 27%, O 26%"}, {"frequency_cm-1": 140, "symmetry": "B2u (∥ b)", "relative_intensity": 0, "raman_active": false, "kinetic_energy": "O 58%, Y 18%", "motion": "turns SeO₃ groups"}, {"frequency_cm-1": 141, "symmetry": "B3u (∥ a)", "relative_intensity": 0, "raman_active": false, "kinetic_energy": "K 64%, Y 15%"}, {"frequency_cm-1": 141, "symmetry": "B1g", "relative_intensity": null, "raman_active": true, "kinetic_energy": "O 55%, Se 37%", "motion": "turns SeO₃ groups"}, {"frequency_cm-1": 148, "symmetry": "Au", "relative_intensity": null, "raman_active": false, "kinetic_energy": "O 62%, K 23%", "motion": "turns SeO₃ groups"}, {"frequency_cm-1": 148, "symmetry": "B3g", "relative_intensity": null, "raman_active": true, "kinetic_energy": "Se 43%, O 39%, K 18%"}, {"frequency_cm-1": 150, "symmetry": "B2g", "relative_intensity": null, "raman_active": true, "kinetic_energy": "K 61%, Se 19%"}, {"frequency_cm-1": 154, "symmetry": "B3g", "relative_intensity": null, "raman_active": true, "kinetic_energy": "O 81%", "motion": "turns SeO₃ groups"}, {"frequency_cm-1": 159, "symmetry": "B2u (∥ b)", "relative_intensity": 7, "raman_active": false, "kinetic_energy": "O 64%", "motion": "turns SeO₃ groups"}, {"frequency_cm-1": 162, "symmetry": "Au", "relative_intensity": null, "raman_active": false, "kinetic_energy": "O 56%, Y 24%, Se 17%"}, {"frequency_cm-1": 175, "symmetry": "Ag", "relative_intensity": null, "raman_active": true, "kinetic_energy": "O 31%, Y 26%, K 23%"}, {"frequency_cm-1": 175, "symmetry": "B1g", "relative_intensity": null, "raman_active": true, "kinetic_energy": "O 74%, Y 16%", "motion": "turns SeO₃ groups"}, {"frequency_cm-1": 176, "symmetry": "B3u (∥ a)", "relative_intensity": 6, "raman_active": false, "kinetic_energy": "Y 41%, Se 32%, O 21%"}, {"frequency_cm-1": 177, "symmetry": "B1u (∥ c)", "relative_intensity": 0, "raman_active": false, "kinetic_energy": "O 44%, Y 30%, Se 19%"}, {"frequency_cm-1": 188, "symmetry": "Ag", "relative_intensity": null, "raman_active": true, "kinetic_energy": "Y 44%, O 36%, Se 16%"}, {"frequency_cm-1": 195, "symmetry": "Au", "relative_intensity": null, "raman_active": false, "kinetic_energy": "O 94%", "motion": "turns SeO₃ groups"}, {"frequency_cm-1": 199, "symmetry": "B3u (∥ a)", "relative_intensity": 0, "raman_active": false, "kinetic_energy": "Y 43%, O 39%"}, {"frequency_cm-1": 199, "symmetry": "B2g", "relative_intensity": null, "raman_active": true, "kinetic_energy": "Y 74%, O 16%"}, {"frequency_cm-1": 206, "symmetry": "B1g", "relative_intensity": null, "raman_active": true, "kinetic_energy": "O 84%"}, {"frequency_cm-1": 208, "symmetry": "B2u (∥ b)", "relative_intensity": 7, "raman_active": false, "kinetic_energy": "O 81%, Se 18%", "motion": "turns SeO₃ groups"}, {"frequency_cm-1": 217, "symmetry": "B1u (∥ c)", "relative_intensity": 8, "raman_active": false, "kinetic_energy": "Y 53%, Se 24%, O 17%"}, {"frequency_cm-1": 218, "symmetry": "B3g", "relative_intensity": null, "raman_active": true, "kinetic_energy": "O 84%, Y 15%", "motion": "turns SeO₃ groups"}, {"frequency_cm-1": 243, "symmetry": "B2u (∥ b)", "relative_intensity": 18, "raman_active": false, "kinetic_energy": "O 40%, Y 40%, Se 20%"}, {"frequency_cm-1": 243, "symmetry": "Au", "relative_intensity": null, "raman_active": false, "kinetic_energy": "O 40%, Y 34%, Se 25%"}, {"frequency_cm-1": 246, "symmetry": "B1u (∥ c)", "relative_intensity": 0, "raman_active": false, "kinetic_energy": "O 92%", "motion": "turns SeO₃ groups"}, {"frequency_cm-1": 253, "symmetry": "Ag", "relative_intensity": null, "raman_active": true, "kinetic_energy": "O 72%, Y 26%"}, {"frequency_cm-1": 269, "symmetry": "B3u (∥ a)", "relative_intensity": 11, "raman_active": false, "kinetic_energy": "O 75%, Y 19%"}, {"frequency_cm-1": 269, "symmetry": "B3g", "relative_intensity": null, "raman_active": true, "kinetic_energy": "O 62%, Y 26%", "motion": "turns SeO₃ groups"}, {"frequency_cm-1": 269, "symmetry": "B1g", "relative_intensity": null, "raman_active": true, "kinetic_energy": "O 66%, Y 23%", "motion": "turns SeO₃ groups"}, {"frequency_cm-1": 273, "symmetry": "B3u (∥ a)", "relative_intensity": 0, "raman_active": false, "kinetic_energy": "O 67%, Y 28%", "motion": "stretches Y–O"}, {"frequency_cm-1": 283, "symmetry": "B1u (∥ c)", "relative_intensity": 16, "raman_active": false, "kinetic_energy": "O 55%, Y 38%", "motion": "stretches Y–O"}, {"frequency_cm-1": 286, "symmetry": "B2g", "relative_intensity": null, "raman_active": true, "kinetic_energy": "O 75%, Y 19%"}, {"frequency_cm-1": 288, "symmetry": "B2g", "relative_intensity": null, "raman_active": true, "kinetic_energy": "O 81%, Y 16%", "motion": "turns SeO₃ groups"}, {"frequency_cm-1": 289, "symmetry": "Ag", "relative_intensity": null, "raman_active": true, "kinetic_energy": "O 74%, Y 22%"}, {"frequency_cm-1": 357, "symmetry": "Ag", "relative_intensity": null, "raman_active": true, "kinetic_energy": "O 83%, Se 16%", "motion": "bends SeO₃ groups"}, {"frequency_cm-1": 358, "symmetry": "B2u (∥ b)", "relative_intensity": 7, "raman_active": false, "kinetic_energy": "O 97%", "motion": "bends SeO₃ groups"}, {"frequency_cm-1": 358, "symmetry": "Au", "relative_intensity": null, "raman_active": false, "kinetic_energy": "O 97%", "motion": "bends SeO₃ groups"}, {"frequency_cm-1": 361, "symmetry": "B1u (∥ c)", "relative_intensity": 0, "raman_active": false, "kinetic_energy": "O 83%", "motion": "bends SeO₃ groups"}, {"frequency_cm-1": 364, "symmetry": "B2g", "relative_intensity": null, "raman_active": true, "kinetic_energy": "O 77%, Se 18%", "motion": "bends SeO₃ groups"}, {"frequency_cm-1": 370, "symmetry": "B3u (∥ a)", "relative_intensity": 0, "raman_active": false, "kinetic_energy": "O 82%", "motion": "bends SeO₃ groups"}, {"frequency_cm-1": 381, "symmetry": "B1g", "relative_intensity": null, "raman_active": true, "kinetic_energy": "O 94%", "motion": "bends SeO₃ groups"}, {"frequency_cm-1": 382, "symmetry": "B3g", "relative_intensity": null, "raman_active": true, "kinetic_energy": "O 95%", "motion": "bends SeO₃ groups"}, {"frequency_cm-1": 394, "symmetry": "Au", "relative_intensity": null, "raman_active": false, "kinetic_energy": "O 85%", "motion": "bends SeO₃ groups"}, {"frequency_cm-1": 396, "symmetry": "B2u (∥ b)", "relative_intensity": 0, "raman_active": false, "kinetic_energy": "O 84%", "motion": "bends SeO₃ groups"}, {"frequency_cm-1": 397, "symmetry": "B1g", "relative_intensity": null, "raman_active": true, "kinetic_energy": "O 88%", "motion": "bends SeO₃ groups"}, {"frequency_cm-1": 397, "symmetry": "B3g", "relative_intensity": null, "raman_active": true, "kinetic_energy": "O 86%", "motion": "bends SeO₃ groups"}, {"frequency_cm-1": 398, "symmetry": "B3u (∥ a)", "relative_intensity": 0, "raman_active": false, "kinetic_energy": "O 80%, Se 19%", "motion": "bends SeO₃ groups"}, {"frequency_cm-1": 399, "symmetry": "B1u (∥ c)", "relative_intensity": 4, "raman_active": false, "kinetic_energy": "O 81%, Se 17%", "motion": "bends SeO₃ groups"}, {"frequency_cm-1": 406, "symmetry": "Ag", "relative_intensity": null, "raman_active": true, "kinetic_energy": "O 79%, Se 17%", "motion": "bends SeO₃ groups"}, {"frequency_cm-1": 413, "symmetry": "B2g", "relative_intensity": null, "raman_active": true, "kinetic_energy": "O 81%, Se 16%", "motion": "bends SeO₃ groups"}, {"frequency_cm-1": 448, "symmetry": "B3u (∥ a)", "relative_intensity": 24, "raman_active": false, "kinetic_energy": "O 77%, Se 22%", "motion": "bends SeO₃ groups"}, {"frequency_cm-1": 453, "symmetry": "Ag", "relative_intensity": null, "raman_active": true, "kinetic_energy": "O 79%, Se 20%", "motion": "bends SeO₃ groups"}, {"frequency_cm-1": 463, "symmetry": "B2g", "relative_intensity": null, "raman_active": true, "kinetic_energy": "O 81%, Se 16%", "motion": "bends SeO₃ groups"}, {"frequency_cm-1": 475, "symmetry": "B1u (∥ c)", "relative_intensity": 7, "raman_active": false, "kinetic_energy": "O 76%, Se 23%", "motion": "bends SeO₃ groups"}, {"frequency_cm-1": 482, "symmetry": "Ag", "relative_intensity": null, "raman_active": true, "kinetic_energy": "O 77%, Se 19%", "motion": "bends SeO₃ groups"}, {"frequency_cm-1": 486, "symmetry": "B3u (∥ a)", "relative_intensity": 0, "raman_active": false, "kinetic_energy": "O 80%, Se 19%", "motion": "bends SeO₃ groups"}, {"frequency_cm-1": 487, "symmetry": "B1u (∥ c)", "relative_intensity": 0, "raman_active": false, "kinetic_energy": "O 79%, Se 16%", "motion": "bends SeO₃ groups"}, {"frequency_cm-1": 491, "symmetry": "B2g", "relative_intensity": null, "raman_active": true, "kinetic_energy": "O 77%, Se 19%", "motion": "bends SeO₃ groups"}, {"frequency_cm-1": 704, "symmetry": "Au", "relative_intensity": null, "raman_active": false, "kinetic_energy": "O 81%, Se 19%", "motion": "stretches Se–O antisymmetrically"}, {"frequency_cm-1": 705, "symmetry": "B2u (∥ b)", "relative_intensity": 100, "raman_active": false, "kinetic_energy": "O 81%, Se 19%", "motion": "stretches Se–O antisymmetrically"}, {"frequency_cm-1": 710, "symmetry": "B3g", "relative_intensity": null, "raman_active": true, "kinetic_energy": "O 80%, Se 20%", "motion": "stretches Se–O antisymmetrically"}, {"frequency_cm-1": 713, "symmetry": "B1g", "relative_intensity": null, "raman_active": true, "kinetic_energy": "O 80%, Se 19%", "motion": "stretches Se–O antisymmetrically"}, {"frequency_cm-1": 718, "symmetry": "B2u (∥ b)", "relative_intensity": 18, "raman_active": false, "kinetic_energy": "O 82%, Se 18%", "motion": "stretches Se–O antisymmetrically"}, {"frequency_cm-1": 720, "symmetry": "B3u (∥ a)", "relative_intensity": 32, "raman_active": false, "kinetic_energy": "O 82%, Se 18%", "motion": "stretches Se–O antisymmetrically"}, {"frequency_cm-1": 720, "symmetry": "B3g", "relative_intensity": null, "raman_active": true, "kinetic_energy": "O 82%, Se 18%", "motion": "stretches Se–O antisymmetrically"}, {"frequency_cm-1": 721, "symmetry": "B1g", "relative_intensity": null, "raman_active": true, "kinetic_energy": "O 82%, Se 18%", "motion": "stretches Se–O antisymmetrically"}, {"frequency_cm-1": 721, "symmetry": "B1u (∥ c)", "relative_intensity": 44, "raman_active": false, "kinetic_energy": "O 83%, Se 17%", "motion": "stretches Se–O antisymmetrically"}, {"frequency_cm-1": 722, "symmetry": "Ag", "relative_intensity": null, "raman_active": true, "kinetic_energy": "O 83%, Se 17%", "motion": "stretches Se–O antisymmetrically"}, {"frequency_cm-1": 723, "symmetry": "Au", "relative_intensity": null, "raman_active": false, "kinetic_energy": "O 81%, Se 19%", "motion": "stretches Se–O antisymmetrically"}, {"frequency_cm-1": 757, "symmetry": "Ag", "relative_intensity": null, "raman_active": true, "kinetic_energy": "O 82%, Se 18%", "motion": "stretches Se–O antisymmetrically"}, {"frequency_cm-1": 759, "symmetry": "B2g", "relative_intensity": null, "raman_active": true, "kinetic_energy": "O 82%, Se 18%", "motion": "stretches Se–O antisymmetrically"}, {"frequency_cm-1": 768, "symmetry": "B1u (∥ c)", "relative_intensity": 19, "raman_active": false, "kinetic_energy": "O 86%", "motion": "stretches Se–O antisymmetrically"}, {"frequency_cm-1": 793, "symmetry": "B2g", "relative_intensity": null, "raman_active": true, "kinetic_energy": "O 85%", "motion": "stretches Se–O antisymmetrically"}, {"frequency_cm-1": 815, "symmetry": "B3u (∥ a)", "relative_intensity": 6, "raman_active": false, "kinetic_energy": "O 88%", "motion": "stretches Se–O"}, {"frequency_cm-1": 831, "symmetry": "Ag", "relative_intensity": null, "raman_active": true, "kinetic_energy": "O 90%", "motion": "stretches Se–O symmetrically"}, {"frequency_cm-1": 842, "symmetry": "B3u (∥ a)", "relative_intensity": 5, "raman_active": false, "kinetic_energy": "O 91%", "motion": "stretches Se–O symmetrically"}, {"frequency_cm-1": 843, "symmetry": "B2g", "relative_intensity": null, "raman_active": true, "kinetic_energy": "O 91%", "motion": "stretches Se–O symmetrically"}, {"frequency_cm-1": 849, "symmetry": "B1u (∥ c)", "relative_intensity": 0, "raman_active": false, "kinetic_energy": "O 90%", "motion": "stretches Se–O symmetrically"}, {"frequency_cm-1": 853, "symmetry": "B3u (∥ a)", "relative_intensity": 0, "raman_active": false, "kinetic_energy": "O 89%", "motion": "stretches Se–O"}, {"frequency_cm-1": 857, "symmetry": "B1u (∥ c)", "relative_intensity": 10, "raman_active": false, "kinetic_energy": "O 91%", "motion": "stretches Se–O symmetrically"}, {"frequency_cm-1": 859, "symmetry": "Ag", "relative_intensity": null, "raman_active": true, "kinetic_energy": "O 92%", "motion": "stretches Se–O symmetrically"}, {"frequency_cm-1": 861, "symmetry": "B2g", "relative_intensity": null, "raman_active": true, "kinetic_energy": "O 90%", "motion": "stretches Se–O"}]}, "ground_state": {"method": "r²SCAN", "program": "dft", "energy_above_hull_meV_per_atom": 0, "magnetic_order": "none"}, "notes_on_the_results": {"notes": ["The Born charges, as means over directions and each element's atoms, are 1.23 for K, 4.18 for Y, 2.56 for Se and −1.76 for O. A line's dipole needn't follow from the mean Born charges, since their principal values run from 1.38 to 3.34 for Se and from −3.45 to −0.88 for O."]}, "run_times": {"this_property": ["r²SCAN DFPT Γ-point phonons, permittivity and Born charges with their ground state (40 atoms, 16 k-points, further k-points of its own for the field's response): 3.1 min on 16 vCPUs (Intel Xeon)."]}}